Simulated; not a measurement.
{"material": "amorphous SiO₂/largely crystalline HfO₂ with an oxide layer of 75% Sc and 25% Ge", "family": "dipole layers between amorphous silica and largely crystalline hafnia", "design": {"dopant": "Ge", "codopant": "Sc", "share": 75}, "added_cations_1e14_per_cm2": {"Ge": 1.81, "Sc": 5.44}, "method": "Learned potentials made this structure. NEP89 quenched the two films, and PET-MAD relaxed them, and then, with every mass set to 25 u, melted the middle of the stack at 5000 K, held it at 3200 K for 4.5 ps, cooled it to 1400 K in 9 ps and then to 100 K, and relaxed it. r²SCAN at 500 eV (PAW, Γ point, dipole correction) then relaxed it for up to 12 steps, towards 0.12 eV/Å. Atoms tagged 0 stayed where the potentials put them, and those tagged 2 moved as one body. The undoped stacks' and crystalline oxides' values were calculated beforehand in the DFT code, with the same PAW files. A threshold shift is the vacuum step of a blank, which is the same stack with a layer of HfO₂, less this stack's.", "check_against_measurements": "This method missed its check: for six elements, differences between mean shifts were 0.32 V off, where 0.25 was allowed and predicting no change gives 0.44. That supports a large change's direction, and not its size. The other quantities are unchecked. No measured shift was compared for Ge. Measured with Sc alone, in other stacks: −0.05 V for a whole film of its oxide, with fixed charge taken out (Adachi et al., ECS Transactions 11(4), 157, 2007).", "limits": "There is no silicon channel, gate metal or fixed charge, and the layer was put at the interface by hand. The potentials have no explicit long-range electrostatics. PET-MAD's energies favour large dipoles more than r²SCAN's do, so it probably exaggerates differences between layers. The slab's free faces can set its gap. The melt's height is fixed by an assumed volume for each oxide, which the added thickness mostly repeats.", "note": "This is one small glass. Its step scatters from glass to glass by 0.6 to 1.2 V, depending on the layer, so only the mean of many is a prediction. A state's shares are as the DFT code divides it among the atoms, and another division would give other shares.", "zero_of_the_shifts": "The blank only adds HfO₂ to HfO₂, which should shift nothing, yet its vacuum step lies 0.26 ± 0.05 V from that of the stack with no layer, for an unknown cause. So the zero of these shifts is unsure by about that much, and those from the blank were mostly more negative than the measured ones. This layer's mean shift is negative from the blank and positive from the stack with no layer, so the calculation doesn't show which way it moves a threshold.", "threshold_shift_of_all_cells_V": {"mean": -0.05, "standard_error": 0.074, "cells": 128, "mean_from_the_stack_with_no_layer": 0.215}, "r2SCAN": {"vacuum_step_hafnia_less_silica_eV": -1.462, "slab_gap_eV": 4.008, "highest_filled_state_shares": {"O": 0.94, "Si": 0.01, "Hf": 0.02, "Ge": 0.0, "Sc": 0.03}, "lowest_empty_state_shares": {"O": 0.41, "Si": 0.0, "Hf": 0.55, "Ge": 0.04, "Sc": 0.0}, "threshold_shift_V": -0.183, "largest_force_left_eV_per_angstrom": 0.096, "dopants": {"Ge": {"effective_coordination_number": 4.8, "oxygen_bond_angstrom": 1.823, "share_of_its_oxygens_on_Si": 0.3, "share_of_its_oxygens_on_Hf": 0.7}, "Sc": {"effective_coordination_number": 4.66, "oxygen_bond_angstrom": 2.054, "share_of_its_oxygens_on_Si": 0.41, "share_of_its_oxygens_on_Hf": 0.74}}, "Si_O_Si_bridges": 39, "oxygens_on_one_Si": 18, "O_O_bonds": 0}, "structure_from_the_learned_potentials": {"cell_angstrom": [10.5, 10.5, 29.0], "elements": "O O O O O O Si Si Si O O O Si O Si Si Si Si O O O O O Si O O O Si O O Si O O O Si O O O Si O O Si O O O O O Si Si O Si O O O O O Si O O Si O Si O Si Si Si O O Si O O O O Hf Hf O Hf Hf O O Hf O O O Hf O O O O O O O Hf O Hf O O O O O Hf Hf O O O Hf Hf Hf O Hf O Hf O O O Hf O Hf O O O O O Hf O O O O O Hf O O Hf O Hf O O O Hf O O Hf Hf O O Ge O O O O Ge O Sc Sc Sc O O O O Sc Sc O Sc O O", "tags": "110011000000110100011000011101011011011011000001000010111000010101010111122221121222212121222121212221222112111121121212212111122212111111112212111111111111111111111", "positions_angstrom": [[1.219, 5.794, 12.515], [3.36, 5.79, 11.037], [2.245, 6.961, 6.074], [9.739, 0.756, 5.287], [10.262, 1.063, 10.388], [6.715, 10.496, 12.896], [4.377, 3.445, 6.855], [8.325, 4.834, 6.636], [2.793, 5.748, 7.002], [3.972, 4.904, 6.223], [1.731, 2.239, 8.926], [9.006, 8.667, 5.615], [5.941, 1.302, 10.088], [5.512, 2.406, 11.189], [6.05, 4.673, 8.864], [7.44, 9.987, 11.535], [5.438, 9.182, 6.692], [8.047, 7.608, 6.412], [8.058, 1.578, 7.058], [1.624, 2.41, 11.576], [4.091, 8.108, 10.261], [2.16, 9.079, 7.825], [0.265, 2.458, 6.864], [9.608, 6.411, 8.647], [4.755, 3.789, 8.416], [7.327, 4.159, 9.859], [6.558, 7.78, 15.845], [10.428, 10.188, 11.174], [3.973, 8.956, 6.016], [7.166, 5.524, 14.048], [6.451, 1.424, 6.936], [9.52, 4.43, 14.752], [5.295, 7.746, 13.044], [10.213, 9.863, 7.494], [8.789, 4.471, 10.594], [10.052, 3.544, 10.11], [1.187, 9.284, 5.417], [5.529, 6.017, 9.558], [2.795, 6.094, 12.54], [9.506, 5.06, 7.748], [9.31, 6.012, 10.182], [7.784, 8.308, 16.719], [5.422, 9.258, 8.335], [1.712, 4.614, 7.474], [3.032, 2.526, 6.742], [6.487, 8.022, 6.285], [5.645, 2.652, 6.224], [4.022, 6.567, 9.79], [9.346, 2.083, 6.198], [3.34, 6.514, 8.315], [2.411, 8.58, 6.289], [6.914, 4.845, 7.483], [7.424, 0.76, 10.5], [8.411, 7.38, 8.021], [0.557, 9.178, 10.043], [9.004, 9.511, 11.654], [0.713, 2.389, 10.271], [0.404, 7.352, 8.418], [8.251, 6.157, 5.699], [1.647, 2.975, 7.496], [6.047, 0.08, 6.132], [4.016, 9.573, 16.31], [5.942, 1.275, 8.469], [8.722, 5.295, 13.625], [10.173, 9.781, 5.874], [5.269, 9.146, 9.925], [8.738, 3.546, 5.714], [4.839, 0.12, 10.457], [0.667, 8.96, 8.438], [6.643, 8.799, 10.723], [3.782, 10.461, 13.196], [4.212, 8.918, 17.826], [8.726, 7.038, 17.063], [2.013, 4.383, 22.18], [9.01, 4.377, 22.186], [0.262, 0.242, 21.889], [0.267, 6.966, 23.282], [9.199, 0.56, 17.7], [3.808, 0.944, 18.4], [7.265, 5.492, 21.902], [0.02, 8.181, 19.578], [7.265, 0.243, 21.895], [5.516, 5.823, 23.713], [0.246, 2.963, 21.698], [3.763, 1.714, 23.281], [8.694, 6.953, 19.76], [2.012, 0.574, 23.698], [0.972, 2.021, 14.593], [5.51, 3.011, 23.666], [8.394, 9.736, 16.18], [2.022, 8.266, 23.645], [3.781, 8.216, 21.693], [0.258, 1.715, 23.28], [1.936, 4.106, 19.949], [3.772, 6.969, 23.281], [7.268, 4.44, 18.123], [9.017, 8.264, 23.658], [9.019, 1.806, 16.127], [2.018, 5.827, 23.704], [2.005, 3.013, 23.648], [5.517, 9.628, 22.177], [4.035, 7.985, 19.56], [9.013, 0.568, 23.706], [3.766, 0.243, 21.887], [5.522, 8.265, 23.656], [7.287, 2.823, 19.507], [0.072, 3.149, 15.815], [5.516, 4.378, 22.189], [5.348, 0.016, 16.223], [3.804, 2.549, 19.634], [3.507, 6.311, 18.662], [9.076, 5.528, 18.368], [5.508, 0.568, 23.704], [3.831, 3.765, 18.024], [1.9, 1.534, 19.875], [7.261, 1.715, 23.288], [5.678, 1.642, 19.858], [9.012, 9.628, 22.179], [5.901, 6.923, 19.404], [9.02, 5.821, 23.71], [3.771, 2.964, 21.7], [3.954, 8.394, 15.175], [3.769, 5.49, 21.896], [5.249, 1.54, 12.994], [0.548, 1.578, 17.724], [5.646, 9.31, 20.098], [0.526, 6.485, 18.679], [9.004, 3.012, 23.664], [7.259, 2.961, 21.703], [2.015, 9.632, 22.173], [8.83, 9.35, 20.114], [0.263, 5.489, 21.896], [5.287, 5.215, 18.231], [1.887, 4.294, 16.145], [1.938, 0.153, 18.277], [9.04, 4.164, 20.066], [4.972, 5.275, 16.161], [0.106, 9.558, 18.131], [5.645, 6.533, 14.637], [2.564, 10.269, 16.39], [0.261, 8.214, 21.696], [7.269, 6.968, 23.288], [0.276, 2.787, 19.562], [7.271, 8.213, 21.698], [2.085, 9.054, 19.822], [7.294, 8.151, 19.813], [7.173, 1.347, 17.786], [3.644, 2.502, 13.807], [9.388, 6.779, 13.428], [3.73, 5.503, 13.746], [3.945, 8.749, 13.404], [10.462, 4.063, 17.89], [5.66, 0.137, 18.427], [3.576, 3.99, 15.163], [1.976, 5.042, 18.104], [9.048, 1.656, 19.47], [0.862, 10.044, 12.471], [8.671, 4.475, 12.195], [7.216, 8.935, 18.166], [0.338, 7.533, 12.503], [1.982, 1.294, 13.152], [6.299, 2.25, 14.454], [7.123, 0.997, 15.629], [5.477, 4.136, 20.02], [2.579, 7.765, 12.805]]}, "structure_after_r2SCAN": {"cell_angstrom": [10.5, 10.5, 29.0], "elements": "O O O O O O Si Si Si O O O Si O Si Si Si Si O O O O O Si O O O Si O O Si O O O Si O O O Si O O Si O O O O O Si Si O Si O O O O O Si O O Si O Si O Si Si Si O O Si O O O O Hf Hf O Hf Hf O O Hf O O O Hf O O O O O O O Hf O Hf O O O O O Hf Hf O O O Hf Hf Hf O Hf O Hf O O O Hf O Hf O O O O O Hf O O O O O Hf O O Hf O Hf O O O Hf O O Hf Hf O O Ge O O O O Ge O Sc Sc Sc O O O O Sc Sc O Sc O O", "tags": "110011000000110100011000011101011011011011000001000010111000010101010111122221121222212121222121212221222112111121121212212111122212111111112212111111111111111111111", "positions_angstrom": [[0.889, 5.54, 12.157], [3.19, 5.704, 10.874], [2.245, 6.961, 6.074], [9.739, 0.756, 5.287], [10.201, 1.041, 10.287], [6.612, 10.467, 12.961], [4.377, 3.445, 6.855], [8.325, 4.834, 6.636], [2.793, 5.748, 7.002], [3.972, 4.904, 6.223], [1.731, 2.239, 8.926], [9.006, 8.667, 5.615], [5.865, 1.337, 10.067], [5.328, 2.482, 11.058], [6.05, 4.673, 8.864], [7.343, 10.005, 11.577], [5.438, 9.182, 6.692], [8.047, 7.608, 6.412], [8.058, 1.578, 7.058], [1.592, 2.365, 11.519], [4.021, 8.108, 10.201], [2.16, 9.079, 7.825], [0.265, 2.458, 6.864], [9.608, 6.411, 8.647], [4.755, 3.789, 8.416], [7.329, 4.133, 9.81], [6.149, 7.751, 15.308], [10.334, 10.192, 11.136], [3.973, 8.956, 6.016], [6.736, 5.424, 13.59], [6.451, 1.424, 6.936], [8.971, 4.487, 14.74], [4.829, 7.662, 12.672], [10.213, 9.863, 7.494], [8.777, 4.393, 10.542], [10.044, 3.526, 10.024], [1.187, 9.284, 5.417], [5.516, 5.997, 9.598], [2.429, 5.951, 12.289], [9.506, 5.06, 7.748], [9.319, 6.01, 10.207], [7.34, 8.206, 16.255], [5.422, 9.258, 8.335], [1.712, 4.614, 7.474], [3.032, 2.526, 6.742], [6.487, 8.022, 6.285], [5.645, 2.652, 6.224], [3.997, 6.549, 9.778], [9.346, 2.083, 6.198], [3.34, 6.514, 8.315], [2.411, 8.58, 6.289], [6.914, 4.845, 7.483], [7.316, 0.818, 10.598], [8.411, 7.38, 8.021], [0.454, 9.129, 10.039], [8.904, 9.515, 11.61], [0.685, 2.351, 10.228], [0.404, 7.352, 8.418], [8.251, 6.157, 5.699], [1.647, 2.975, 7.496], [6.047, 0.08, 6.132], [3.544, 9.554, 15.812], [5.942, 1.275, 8.469], [8.336, 5.23, 13.455], [10.173, 9.781, 5.874], [5.21, 9.148, 9.917], [8.738, 3.546, 5.714], [4.781, 0.132, 10.444], [0.667, 8.96, 8.438], [6.566, 8.821, 10.747], [3.526, 10.37, 12.933], [3.575, 8.945, 17.372], [8.238, 6.919, 16.618], [1.543, 4.265, 21.694], [8.54, 4.259, 21.7], [-0.208, 0.124, 21.402], [-0.203, 6.849, 22.795], [8.782, 0.452, 17.243], [3.377, 0.956, 17.845], [6.794, 5.374, 21.415], [-0.438, 8.11, 19.097], [6.794, 0.125, 21.409], [5.046, 5.705, 23.226], [-0.224, 2.846, 21.211], [3.293, 1.596, 22.795], [8.227, 6.854, 19.29], [1.542, 0.456, 23.212], [0.514, 2.129, 14.213], [5.04, 2.893, 23.18], [8.052, 9.585, 15.763], [1.552, 8.149, 23.158], [3.31, 8.098, 21.207], [-0.212, 1.597, 22.794], [1.522, 3.994, 19.488], [3.301, 6.851, 22.795], [6.815, 4.333, 17.695], [8.547, 8.146, 23.172], [8.607, 1.654, 15.656], [1.547, 5.709, 23.218], [1.535, 2.896, 23.161], [5.047, 9.511, 21.691], [3.546, 7.937, 19.091], [8.543, 0.451, 23.22], [3.296, 0.125, 21.4], [5.051, 8.147, 23.17], [6.86, 2.678, 19.016], [-0.387, 3.086, 15.531], [5.046, 4.26, 21.703], [4.936, -0.104, 15.742], [3.356, 2.495, 19.127], [3.06, 6.243, 18.241], [8.606, 5.423, 17.912], [5.038, 0.45, 23.218], [3.402, 3.702, 17.473], [1.476, 1.408, 19.386], [6.791, 1.597, 22.802], [5.219, 1.554, 19.368], [8.542, 9.51, 21.693], [5.435, 6.852, 18.946], [8.55, 5.703, 23.224], [3.301, 2.846, 21.214], [3.437, 8.281, 14.796], [3.298, 5.373, 21.41], [4.895, 1.534, 12.796], [0.134, 1.51, 17.246], [5.162, 9.233, 19.604], [0.053, 6.42, 18.218], [8.534, 2.894, 23.178], [6.789, 2.844, 21.217], [1.545, 9.515, 21.687], [8.357, 9.263, 19.598], [-0.207, 5.372, 21.409], [4.864, 5.159, 17.829], [1.409, 4.306, 15.792], [1.548, 0.072, 17.765], [8.574, 4.053, 19.606], [4.629, 5.27, 15.81], [-0.281, 9.478, 17.652], [5.225, 6.429, 14.213], [2.136, 10.354, 15.795], [-0.209, 8.096, 21.209], [6.799, 6.851, 22.802], [-0.149, 2.668, 19.114], [6.8, 8.095, 21.212], [1.623, 8.976, 19.382], [6.831, 8.049, 19.324], [6.786, 1.204, 17.358], [3.38, 2.419, 13.74], [9.026, 6.683, 13.174], [3.32, 5.414, 13.534], [3.457, 8.64, 13.033], [10.033, 3.98, 17.525], [5.216, 0.071, 17.921], [3.188, 3.927, 15.064], [1.497, 5.029, 17.688], [8.639, 1.551, 19.02], [0.745, 10.103, 12.42], [8.594, 4.304, 12.121], [6.699, 8.81, 17.673], [-0.114, 7.193, 12.0], [1.756, 1.224, 13.123], [6.006, 2.252, 14.167], [6.828, 0.757, 15.018], [4.979, 4.028, 19.555], [2.111, 7.62, 12.444]]}, "run_times": ["melt and quench of 2 cells with the learned potential PET-MAD, 64 runs (165 atoms): 1,991 to 5,880 s each on 4 vCPUs (AMD EPYC, Intel Xeon).", "r²SCAN relaxation, 128 runs (165 atoms): 129 to 1,307 s each on 16 vCPUs (AMD EPYC, Intel Xeon).", "HSE06 single point, 4 runs (165 atoms): 437 to 1,139 s each on 16 vCPUs (AMD EPYC, Intel Xeon)."]}